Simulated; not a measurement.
{"series": "the step X–H → bare X + H in a nearby bond, in a cell of charge −1 (X is the site's own atom), at the dangling bonds in a stack of Si₄O₅N₂ on Si(001)", "what_changes": "the site", "about": "These values are gathered from the members' own records, and the series may have further members that aren't given here. A pair of members is compared in the methods that have both. The methods disagree on it if two put it in opposite orders, each by more than any stated margin, and it's otherwise too close to tell if one is within that margin. Signs are counted likewise. A percentage is null where the mean size is within the margin. Agreement between methods doesn't show that they're right.", "quantities": [{"quantity": "the reverse barrier, in eV", "methods_and_checks": ["Plane-wave PAW DFT, with waves that fade out about a cutoff of 510 eV and end at 561, the one k-point (¼, ¼, ¼) and 0.01 eV of Gaussian smearing. A learned potential proposed each route, and r²SCAN and HSE06 each relaxed its ends and its elastic band, unless a member's note says otherwise. The other hybrids are single points on HSE06's path, and the other functionals on r²SCAN's. Each member has its own lowest route, so the partner atoms can differ, as well as what the series changes. A route has a start and an end. Each is this route's own local minimum, with the reactants or the products side by side, and their lowest form can lie well under it. Against 10 measured activation energies of H₂'s reaction with dangling bonds and of the H's loss, with zero-point terms, HSE06 was 0.35 eV off on average (16% of their size). That missed our marks, but beat predicting no change between like cases. The others' mean misses were: HISS 0.36 eV (17%), r²SCAN 0.39 eV (18%). At the Si and Ge of a channel, its barriers counted from H₂ in the gas were on average 0.33 eV too low (21%), and its energies to free an H atom 0.48 eV too high (18%). Some of the measured barriers count from H₂ dissolved in the oxide, which could move that first error by 0.1 eV (6%) either way. Those are all in Si, SiGe, SiC or SiO₂, and no other material's, passivant's or step's energy was checked."], "members": [{"member": "a dangling bond on Si, backed by three Si (a centre of the Pb family), at H119, 0.9 Å into the Si from interface 1, Si(001) under Si₄O₅N₂", "note": "In HSE06 and r²SCAN the program warned that an end may lie above its minimum, which would make the barrier from it too low. In HSE06 the path passes a well of at least 1.95 eV, so it is more than one step, and only one of its tops was climbed. In HSE06 the path dips at least 1.95 eV under its end on that side of the top, so the barrier from that dip is higher. In r²SCAN the path passes a well of at least 1.63 eV, so it is more than one step, and only one of its tops was climbed. In r²SCAN the path dips at least 1.63 eV under its end on that side of the top, so the barrier from that dip is higher. In r²SCAN another route's end, with the products placed otherwise, lies 0.09 eV under this one's, so the barrier from there is that much higher.", "HSE06": 0.38, "HISS": 0.39}, {"member": "a dangling bond on Si, backed by three Si (a model of the Pb1 centre), at H122, 1.0 Å into the Si from interface 2, Si(001) under Si₄O₅N₂", "note": "The hybrids' values are single points on r²SCAN's path. In r²SCAN another route's end, with the products placed otherwise, lies 0.37 eV under this one's, so the barrier from there is that much higher. In HSE06, HISS and r²SCAN throughout the step a carrier stays in the stack's own bands, or on atoms further from the site, so the reacting atoms have another charge than the cell's, and the energies have no correction.", "HSE06": 0.36, "HISS": 0.46, "r²SCAN": 0.35}], "agreement": {"margin": 0.05, "all methods": {"on_each_member's_sign": {"agree": 2, "disagree": 0}, "on_each_pair's_order": {"agree": 0, "disagree": 0, "too_close_to_tell": 1}}, "HISS against HSE06": {"on_each_member's_sign": {"agree": 2, "disagree": 0}, "on_each_pair's_order": {"agree": 0, "disagree": 0, "too_close_to_tell": 1}, "mean_difference": 0.055, "mean_absolute_difference_as_percent_of_the_mean_size": 14.9, "mean_absolute_difference_in_changes_between_members_as_percent_of_their_mean_size": null}}}]}